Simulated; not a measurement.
{"formula": "BaNbVO6", "space_group": "P3", "property": "lattice thermal conductivity", "of": {"temperature_K": 300}, "method": {"name": "the phonons' Boltzmann equation with three-phonon, four-phonon and isotope scattering, and wave-like tunnelling between branches, on forces from r²SCAN", "program": "The DFT code, phono3py 4.13 and FourPhonon 1.3, with our own scripts for the force constants", "known_error": "In our test of r²SCAN near 300 K on 7 crystals with such strongly damped phonons, it was typically a factor of 1.4 from the measured value, and mostly too low."}, "notes": ["Nb and V are ordered here on sites with like surroundings, over which a real sample may mix them at random. The conductivity is the ordered model's. Scattering by disorder is left out, so the disordered alloy's may be several times lower, above all where it mixes unlike masses.", "The conductivity is a mean over directions, for the perfect lattice as it is at 0 K, whether or not that survives to this temperature.", "The force constants were fitted to the forces in 158 randomly displaced supercells, with Born charges found by perturbation theory with r²SCAN.", "The strongest bonds set the cubic forces' share, which says little of a loosely held atom.", "The carriers' medians are weighted by the heat that each mode carries, and that of the free path needn't be the product of the other two. These medians follow whichever modes still carry the heat, so more scattering can raise them.", "Branches are counted from the lowest at each wavevector.", "The phonons' mesh has 1,089 wavevectors, and a listed mode's share of the heat is that of all its equivalent wavevectors together. The modes nearest Γ also stand for the longer waves that the mesh misses, so their shares, and those of the lowest frequencies, depend on the mesh.", "Tunnelling between branches is in the conductivity, and is left out of the shares of the heat and of the medians.", "An element's sites are numbered in the order in which the structure lists them.", "Wavevectors q are in the reciprocal axes of the conventional cell.", "The remaining notes are on the crystal's structure and ground state.", "In our tests on thirteen oxides of pentavalent V, the gap in r²SCAN was from 13% narrower than the measured one to 30% wider, and more often wider."], "caution": "Some of these results are doubtful; see the notes after them.", "structure": {"cell": {"a": 5.203, "c": 5.691}, "sites": [["Ba", "1a", 0, 0, 0], ["Nb", "1b", "1/3", "2/3", 0.4543], ["V", "1c", "2/3", "1/3", 0.5493], ["O", "3d", 0.3961, 0.0156, 0.3083], ["O", "3d", 0.4084, 0.397, 0.6957]], "relaxed_in": "r²SCAN", "starting_structure": "a calculated one from the Alexandria database"}, "values": {"conductivity_W_per_m_K": 2.7, "conductivity_by_axis_W_per_m_K": {"a": 3.2, "b": 3.2, "c": 1.8}, "isotopically_pure_conductivity_W_per_m_K": 2.7, "conductivity_in_100_nm_grains_W_per_m_K": 2.3, "conductivity_by_axis_within_one_100_nm_grain_W_per_m_K": {"a": 2.7, "b": 2.7, "c": 1.4}, "frequency_below_which_heat_is_carried_in_100_nm_grains_cm-1": {"50%": 57, "90%": 224}, "percent_of_heat_by_the_lowest_three_branches_in_100_nm_grains": 68, "lattice_thermal_diffusivity_mm2_per_s": 1.3, "isochoric_heat_capacity_MJ_per_m3_K": 2.11, "heat_carriers": {"median_free_path_nm": 12, "median_speed_km_per_s": 2.6, "median_lifetime_ps": 5.4, "percent_of_heat_capacity_that_carries_half_the_heat": 1.6}, "frequency_below_which_heat_is_carried_cm-1": {"50%": 50, "90%": 179}, "percent_of_heat_by_frequency_cm-1": {"0 to 50": 51, "50 to 100": 27, "100 to 150": 11, "150 to 200": 2, "200 to 250": 2, "250 to 300": 2, "over 300": 5}, "percent_of_heat_by_branch": {"1": 27, "2": 25, "3": 22, "4": 4, "5": 4, "6": 7, "7 to 27": 11}, "modes_that_carry_the_most_heat": [{"branch": 3, "at": "q = (1/11, 0, 0)", "equivalent_wavevectors": 6, "frequency_cm-1": 42, "speed_km_per_s": 5.7, "lifetime_ps": 14, "percent_of_heat": 6.0}, {"branch": 1, "at": "q = (0, 1/11, 1/9)", "equivalent_wavevectors": 6, "frequency_cm-1": 23, "speed_km_per_s": 3.6, "lifetime_ps": 18, "percent_of_heat": 2.7}, {"branch": 3, "at": "q = (1/11, 0, 1/9)", "equivalent_wavevectors": 6, "frequency_cm-1": 48, "speed_km_per_s": 5.3, "lifetime_ps": 8.0, "percent_of_heat": 2.6}, {"branch": 3, "at": "q = (0, 0, 1/9)", "equivalent_wavevectors": 2, "frequency_cm-1": 29, "speed_km_per_s": 4.3, "lifetime_ps": 28, "percent_of_heat": 2.5}, {"branch": 3, "at": "q = (0, 1/11, 1/9)", "equivalent_wavevectors": 6, "frequency_cm-1": 50, "speed_km_per_s": 5.3, "lifetime_ps": 7.7, "percent_of_heat": 2.4}, {"branch": 2, "at": "q = (0, 1/11, 1/9)", "equivalent_wavevectors": 6, "frequency_cm-1": 27, "speed_km_per_s": 2.9, "lifetime_ps": 22, "percent_of_heat": 2.1}, {"branch": 2, "at": "q = (1/11, 0, 1/9)", "equivalent_wavevectors": 6, "frequency_cm-1": 28, "speed_km_per_s": 2.9, "lifetime_ps": 22, "percent_of_heat": 2.1}, {"branch": 1, "at": "q = (1/11, 0, 1/9)", "equivalent_wavevectors": 6, "frequency_cm-1": 26, "speed_km_per_s": 3.8, "lifetime_ps": 13, "percent_of_heat": 2.1}], "heat_capacity_weighted_anharmonic_linewidth_percent_of_frequency": 4.2, "cubic_forces_at_classical_thermal_displacements_percent_of_harmonic": 14, "four_phonon_percent_of_heat_carrying_phonons_scattering": 9, "tunnelling_percent_of_conductivity": 14}, "ground_state": {"method": "r²SCAN", "program": "dft", "energy_above_hull_meV_per_atom": 58, "magnetic_order": "none"}, "notes_on_the_results": {"notes": ["The conductivity would be 8% higher without four-phonon scattering, and unchanged in the relaxation-time approximation.", "Our own correction for the longest sound waves, which phono3py's mesh samples poorly, gives 9% of the conductivity.", "The grains' walls are taken to scatter every phonon. The conductivity in grains includes 0.38 W/(m K) of tunnelling, which was calculated again with the walls' scattering added to the modes' widths. The values by axis within one grain include tunnelling.", "Tunnelling isn't calculated again for the mean values without four-phonon scattering and with one isotope of each element, but is held at 0.38 W/(m K).", "By the fitted force constants, the lowest optical mode at Γ is 88 cm⁻¹, moving the atoms mostly perpendicular to c, with 61% of its kinetic energy on Ba, 18% on O (11% on O1) and 13% on Nb; and the lowest mode of the waves that double the cell, at L, is 28 cm⁻¹, moving the atoms mostly perpendicular to c, with 49% of its kinetic energy on Ba, 27% on O (14% on O2 and 13% on O1) and 16% on Nb. Under 40 cm⁻¹ the fit can be off by tens of cm⁻¹, and can hide a weak instability. A mode can be low because its atoms are heavy, so these shares needn't show which atom is held most loosely.", "At 300 K its phonons are strongly damped. Heat then also shifts their frequencies, which is left out, and can change the value by a third or more.", "A separate calculation of its harmonic spectrum, by frozen waves, found no imaginary mode at its own wavevectors."]}, "run_times": {"this_property": ["Drawing of randomly displaced supercells: 2 s on 4 vCPUs (AMD EPYC).", "r²SCAN single point, 158 runs: from 7 s (27 atoms, 9 k-points) to 18 s (36 atoms, 12 k-points) on 4 vCPUs (AMD EPYC), summing to 32 min.", "r²SCAN single point, 4 runs (45 atoms, 12 k-points): 5 to 7 s each on 16 vCPUs (AMD EPYC), summing to 25 s.", "r²SCAN DFPT permittivity and Born charges with their ground state (9 atoms, 81 k-points, further k-points of its own for the field's response): 9 s on 16 vCPUs (AMD EPYC).", "phono3py and FourPhonon, phonon Boltzmann transport with three-phonon scattering and randomly sampled four-phonon processes, after a fit of force constants to given forces (9 atoms, 1,089 three-phonon q-points): 4.0 min on 16 vCPUs (AMD EPYC).", "Together these used 3.4 vCPU-hours."]}}